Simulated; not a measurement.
{"formula": "LuNbO4", "space_group": "I4_1/a", "property": "point defect", "of": {"defect": "Nb on Lu's site"}, "method": {"name": "r²SCAN supercell at one k-point, searched from several starting structures in PBEsol, relaxed in VASP, given its energies by single points in our DFT code, corrected for its size, and set against HSE06's band edges", "program": "VASP 6.6.1 for the supercells' structures, with our DFT code for their energies, our DFT code for the band edges and the permittivity, and pydefect 0.10.1 for the correction", "known_error": "This sort of defect wasn't checked systematically, but donors' levels deeper than 0.1 eV were 0.4 eV from measured ones on average, and anion vacancies' 0.6 eV; formation energies were 0.5 eV off for Schottky and Frenkel pairs, nearly all in halides, and a like calculation of neutral oxygen vacancies was 0.8 eV off. All those tests but the oxygen vacancies' had VASP's energies for the supercells, and not our DFT code's. The cells weren't relaxed again in our DFT code, which would usually change the energies only slightly. A capture's relaxation and emission peak are more sensitive to that."}, "notes": ["Charges from +2 to 0 were calculated, in a supercell of 60 atoms whose images lie 9.8 Å apart. There, at one mean-value k-point, away from Γ, VASP relaxed eleven defect structures with PBEsol, and then, with r²SCAN, the best at each charge that the defect held. A relaxation stops, often at its first step in the second functional, once it is predicted to gain under 4 meV more in the first or 8 meV in the second, and that gain is counted. One that runs out of steps may have up to 50 meV left. The size correction (after Kumagai and Oba) uses a static permittivity of 15 to 23 by axis.", "Each charge's spin was chosen at a k-point that splits degenerate levels, and in PBEsol unless another came close there, so a higher one may be the true one. Only the nearest neighbours are listed, so longer bonds may be left out. In such a compound of Nb, HSE06's gap may be too wide as well as too narrow, and the levels' depths err with it. The edges' error also passes into the formation energies of charged states, and of those with a shallow or localised carrier.", "The remaining notes are on the crystal's structure and ground state.", "In a wide-gap oxide of Ti, V, Nb, Ta, Mo or W, the gap in r²SCAN is typically 0 to 15% below the measured edge of absorption, by our tests."], "caution": "Some of these results are doubtful; see the notes after them.", "structure": {"origin_choice": 2, "cell": {"a": 5.134, "c": 10.816}, "sites": [["Lu", "4a", 0, 0.25, 0.125], ["Nb", "4b", 0, 0.25, 0.625], ["O", "16f", 0.1828, 0.0024, 0.2845]], "relaxed_in": "r²SCAN", "starting_structure": "a guess, made by putting other elements into another crystal's structure, and relaxing or resizing it with learned potentials"}, "values": {"host_band_gap_eV": 5.35, "stable_charges": [2, 1, 0], "further_charges_may_be_stable": true, "transition_levels": [{"charges": "+2/+1", "above_valence_band_eV": 3.54, "below_conduction_band_eV": 1.81}, {"charges": "+1/0", "above_valence_band_eV": 4.19, "below_conduction_band_eV": 1.16}], "formation_energy_with_fermi_level_at_valence_band_top_eV": {"+2": -6.5, "+1": -2.97, "0": 1.22}, "formation_energy_with_fermi_level_in_mid_gap_eV": -1.15, "growth_for_these_energies": {"favours_the_defect": "most", "chemical_potentials_from_elements_at_0_K_eV": {"Nb": -0.73, "Lu": -4.52}, "in_equilibrium_with": ["solid NbO₂ from the Materials Project"]}, "opposite_growth": {"chemical_potentials_from_elements_at_0_K_eV": {"Nb": -8.14, "Lu": -8.0}, "in_equilibrium_with": ["O₂ gas at 1000 K and 1 bar", "solid Lu₂O₃ from the Materials Project"], "adds_to_formation_energy_eV": 3.92}, "unpaired_electrons": {"+2": 0, "+1": 1, "0": 2}, "capture_of_a_carrier": {"charge_before": 1, "captures": "hole", "zero_phonon_line_eV": 3.54, "relaxation_energy_eV": 0.82, "mean_phonon_energy_meV": 78, "huang_rhys_factor": 10.5, "classical_barrier_to_nonradiative_capture_eV": 2.27, "emission_peak_if_radiative_eV": 2.72, "emission_width_at_300_K_eV": 0.62}}, "ground_state": {"method": "r²SCAN", "program": "our DFT code", "energy_above_hull_meV_per_atom": 0, "magnetic_order": "none"}, "notes_on_the_results": {"notes": ["Aligned by the mean electrostatic potential, HSE06's valence-band top lies 0.72 eV below r²SCAN's, and its conduction-band bottom 0.46 eV above r²SCAN's, whose gap is 4.16 eV with the supercell's settings. Unless it is said below, a deep level stays put while those edges move, so its depth changes by that edge's shift.", "The formation energies and levels are from single points in our DFT code with r²SCAN, at the same k-point, on the structures that VASP relaxed: the perfect cell's and the defect's at charges of +2, +1 and 0. The elements' energies are our DFT code's too, as the chemical potentials are. The structures, the spins, the orbitals that decide which states count and the relaxation that follows a capture are VASP's. So are r²SCAN's own gap and band edges above, and the energy by which the perfect crystal traps a carrier, which therefore compares only roughly with the energies here.", "At a charge of +2, it has 8 O at 2.03 to 2.28 Å, where Lu had 8 O at 2.29 to 2.34 Å. At a charge of +1, with one unpaired electron and 85% of the atoms' spin on one Nb, it has 8 O at 2.14 to 2.25 Å, where Lu had 8 O at 2.29 to 2.34 Å. At a charge of 0, with two unpaired electrons and 70% of the atoms' spin on one Nb, it has 8 O at 2.18 to 2.29 Å, where Lu had 8 O at 2.29 to 2.34 Å.", "At a charge of +1 the defect can capture a hole from the valence-band top, which frees 3.54 eV. The atoms then move, by 1.8 amu^½ Å in mass-weighted distance, and give 0.82 eV to phonons, so the emission peaks at 2.72 eV. Of that relaxation, 0.37 eV is the correction for the cell's size, mostly for the ions' polarisation beyond it. The motion and its forces are only those within the cell. By the forces that set off that motion, the phonons' mean energy is 78 meV, and so the Huang–Rhys factor is 10. That makes the band 0.59 eV wide at half its height in the cold, and 0.62 eV at 300 K. The two states' parabolas cross 2.3 eV up, which is the classical barrier to capture without light. Any error in HSE06's gap passes into these energies. Stiff modes rule the phonons' mean energy, so the Huang–Rhys factor is a lower bound. This isn't the light of a transition within Nb's own d or f shells, which wasn't calculated. The hole is taken from its band's edge, though by this method it first traps itself in this crystal, by 0.35 eV, which would lower the zero-phonon line by as much. In our tests in GaN, this method's emission peaks were 0.15 to 0.9 eV too low.", "Where Nb has a partly filled d or f shell, its levels are less sure, since r²SCAN misplaces such a shell. No run was made at a negative charge, since the search stops where PBEsol shows no level of the defect's own for more electrons, so such a state isn't ruled out.", "O₂ is taken as no richer than at 1000 K and 1 bar, and all else is at 0 K. With the Fermi level less than 3.25 eV above the valence-band top its energy is below zero, so it would form until it had pushed the Fermi level back.", "Another form of this crystal is 2 meV per atom lower, so this one may be unstable to a distortion that this supercell can't hold."]}, "run_times": {"this_property": ["Our DFT code, r²SCAN single point (12 atoms, 75 k-points): 7 s on 4 vCPUs (AMD EPYC).", "Our DFT code, HSE06 single point with band energies (12 atoms, 32 k-points, bands at 2 k-points): 26 s on 16 vCPUs (AMD EPYC).", "Our DFT code, r²SCAN single point with band energies (12 atoms, 128 k-points, bands at 4 k-points): 8 s on 4 vCPUs (AMD EPYC).", "Our DFT code, r²SCAN DFPT Γ-point phonons, permittivity and Born charges with their ground state (12 atoms, 75 k-points, further k-points of its own for the field's response): 24 s on 16 vCPUs (AMD EPYC).", "pydefect, finite-size charge corrections, 9 runs: 2 to 4 s each on 4 vCPUs (AMD EPYC), summing to 28 s.", "Our DFT code, r²SCAN single point, 4 runs (60 atoms, 1 k-point): from 16 s to 39 s (spin-polarised) on 4 vCPUs (Intel Xeon), summing to 1.9 min.", "Its runs, timed or not, include those on the perfect crystal, and any on an element, but not those behind its hull of competing phases."]}}